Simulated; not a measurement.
{"formula": "(VO)2P2O7", "space_group": "Pbcn", "property": "pair of antisites", "of": {"defect": "O and P on each other's sites", "ends_as": "another defect, in which an exchanged atom lies far from the site that it was given", "charge": 0}, "method": {"name": "r²SCAN+U (U = 1 eV on V) supercell, relaxed in a fixed cell", "program": "dft", "known_error": "It wasn't checked against measurement; in our tests larger cells changed it by up to 0.52 eV, and may change it by more where the two atoms aren't neighbours or leave their sites."}, "notes": ["Two nearby atoms of unlike elements, from among O and P, were exchanged in an antiferromagnetic supercell of 104 atoms that repeats every 11.2 Å, and all atoms were relaxed in the fixed cell.", "Only the neutral defect was calculated, though in a crystal with a gap a charged one may cost less.", "An element's sites are numbered in the order in which the structure lists them.", "The remaining notes are on the crystal's structure and ground state.", "The measured crystal that matches it was made under high pressure, and may be only metastable at normal pressure.", "r²SCAN+U can choose the wrong magnetic order, or give one to a crystal that really has none.", "A U can give moments to a compound with one d electron that really has none, as it does the metal SrVO₃, and VO₂, whose ions really pair."], "caution": "Some of these results are doubtful; see the notes after them.", "structure": {"cell": {"a": 8.396, "b": 9.525, "c": 7.448}, "sites": [["V", "8d", 0.1905, 0.0036, 0.0352], ["P", "8d", -0.0023, 0.2993, 0.543], ["O", "4c", 0, 0.6625, 0.25], ["O", "8d", 0.0001, 0.1368, 0.5282], ["O", "8d", 0.1554, 0.3524, 0.0358], ["O", "8d", 0.1446, 0.3641, 0.4626], ["O", "8d", 0.1808, 0.0316, 0.2489]], "relaxed_in": "r²SCAN+U (U = 1 eV on V)", "starting_structure": "a measured one from the Crystallography Open Database"}, "values": {"energy_to_exchange_two_nearby_atoms_eV": 10.14}, "ground_state": {"method": "r²SCAN+U", "program": "dft", "energy_above_hull_meV_per_atom": 7, "magnetic_order": "antiferromagnetic"}, "notes_on_the_results": {"notes": ["Those differ slightly, which adds to the error of any difference between the runs, and can by itself fail a check.", "The cheapest pair that stays exchanged is O1–P (1.58 Å), whose exchange takes 10.14 eV.", "The exchanged P ends 1.1 Å from the site that it was given, so the energy is that of what the swap turns into, and not of a plain pair of antisites. The distances that shorten by 0.4 Å or more, to under 3.6 Å, are 1 O–V from 2.10 to 1.67 Å, 1 O–P from 2.96 to 1.55 Å, 1 P–V from 3.41 to 2.83 Å, 1 P–V from 3.71 to 3.05 Å, 1 O–V from 3.22 to 2.75 Å, 1 O–P from 3.47 to 2.62 Å and 6 more, which may include new bonds. In all, 1 O and 1 P move by 0.7 to 1.1 Å.", "It has a net moment of 2.00 μB. The crystal's gap in r²SCAN+U is 2.01 eV, and the swap leaves 1.0 electrons in it, about 0.5 eV above the valence band. Its empty levels lie down to about 0.2 eV under the conduction band, and further filled levels lie up to about 0.3 eV above the valence band.", "With a U, electrons can settle in several states. Those beside the swap weren't fully searched, and no start moved an electron between atoms, so a lower state may have been missed.", "A learned potential (PET-OMat) gave DFT its first guesses. It also pushed the atoms around this pair to look for other minima, and the lowest that it reached in that way went back in DFT. Also relaxed: O5–P (3.70 Å), 1.15 eV higher; O3–P (3.25 Å), 1.65 eV higher; O5–P (3.48 Å), 2.59 eV higher; O4–P (3.35 Å), 3.27 eV higher; O5–P (3.67 Å), 3.64 eV higher; O3–P (3.57 Å), 4.28 eV higher; O2–P (3.55 Å), 5.36 eV higher. O2–P (1.55 Å), O3–P (1.50 Å) and O4–P (1.50 Å) don't count, since on relaxing one of the two atoms goes back to its own site. But the exchange of O2–P (1.55 Å) then leaves another defect, with an atom of P 1.0 Å from the nearest P site. That takes only about 4.0 eV, on the relaxation's k-points and with no further check, so the crystal may disorder more easily than its swap suggests. Further pairs were relaxed only with that potential, which puts O5–P (3.82 Å), O5–P (3.50 Å) and O4–P (3.42 Å) higher, though it can misrank them. The relaxation kept any symmetry that the pair has, which may be all that stops its atoms from going back."]}, "run_times": {"this_property": ["The learned potential PET-OMat, relaxations of a supercell with an antisite pair, 2 runs (104 atoms): 4.3 min (9 defect positions) and 5.7 min (5 defect positions) on 16 vCPUs (AMD EPYC).", "r²SCAN+U relaxation in a fixed cell, 10 runs (104 atoms, 9 k-points, spin-polarised): from 69 s (6 steps) to 15 min (24 steps) on 16 vCPUs, summing to 82 min.", "r²SCAN+U relaxation in a fixed cell, with its SCF unconverged, 2 runs (104 atoms, 9 k-points, spin-polarised): 31 min (2 steps) and 34 min on 16 vCPUs (Intel Xeon).", "r²SCAN+U relaxation in a fixed cell, 2 runs (104 atoms, 9 k-points, spin-polarised): 3.2 h (25 steps) and 4.0 h (35 steps) on 32 vCPUs (Intel Xeon).", "r²SCAN+U relaxation in a fixed cell, 3 runs (104 atoms, 9 k-points, spin-polarised): from 35 min (21 steps) to 2.2 h (30 steps) on 16 vCPUs, summing to 3.6 h.", "r²SCAN+U single point, 5 runs (spin-polarised): from 29 s (52 atoms, 18 k-points) to 2.1 min (104 atoms, 16 k-points) on 16 vCPUs, summing to 6.6 min.", "Together these used 334 vCPU-hours.", "Its runs, timed or not, include those on the perfect crystal."]}}